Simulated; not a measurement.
{"formula": "Li4Fe2O5", "space_group": "Cmmm", "property": "relaxed structure and formation energy", "method": {"name": "r²SCAN+U (U = 2.5 eV on Fe)", "program": "dft", "known_error": "On oxides and halides with a U in our tests, it missed measured formation enthalpies by 0.03 eV per atom and volumes by 1% on average. Its competing phases and elements may have used any of our builds. Put on one zero, their energies agreed within 0.13 meV per atom in nine of ten, but about one magnetic run in fifty ended in another state."}, "notes": ["A learned potential took the relaxation's first steps, and DFT finished it. No distortion of lower symmetry was looked for, except any that an order of spins or orbitals brings, so the crystal may be unstable against one.", "The hull is built from a list of measured and predicted phases of these elements, in the same method. Most of those were relaxed by a learned potential and then loosely by DFT, which in a few left the potential's cell as it was.", "The energies of the metals with a U, and of O₂, F₂ and Cl₂, each have a shift that is fitted to measured formation enthalpies.", "A label such as Li1 counts that element's sites, in the structure's order.", "The formation energy is relative to bcc Li, Fe's fitted energy and O₂'s fitted energy.", "Its gap is called direct or indirect in the zone of the magnetic cell, which is twice as large as the crystal's primitive cell and folds its bands.", "In our tests on oxides, the gap in r²SCAN with a U missed measured ones by 0.5 eV on average, and was about as often too wide as too narrow.", "r²SCAN+U can choose the wrong magnetic order, or give one to a crystal that really has none."], "structure": {"cell": {"a": 4.028, "b": 12.453, "c": 4.037}, "sites": [["Li", "2a", 0, 0, 0], ["Li", "2c", 0.5, 0, 0.5], ["Li", "4i", 0, 0.3137, 0], ["Fe", "4j", 0, 0.1582, 0.5], ["O", "2d", 0, 0, 0.5], ["O", "4i", 0, 0.1557, 0], ["O", "4j", 0, 0.3305, 0.5]], "relaxed_in": "r²SCAN+U (U = 2.5 eV on Fe)", "before_relaxation": {"source": "a calculated one from the Open Quantum Materials Database", "space_group": "Cmmm", "cell": {"a": 4.056, "b": 12.415, "c": 4.051}, "sites": [["Li", "2a", 0, 0, 0], ["Li", "2c", 0.5, 0, 0.5], ["Li", "4i", 0, 0.3147, 0], ["Fe", "4j", 0, 0.1595, 0.5], ["O", "2d", 0, 0, 0.5], ["O", "4i", 0, 0.156, 0], ["O", "4j", 0, 0.3307, 0.5]]}}, "values": {"formation_energy_eV_per_atom": -1.952, "energy_above_hull_meV_per_atom": 26, "band_gap_eV": 2.51, "gap_is_direct": false, "least_direct_gap_eV": 2.56, "density_g_per_cm3": 3.6, "volume_Å3_per_atom": 9.2, "magnetic_order": "antiferromagnetic", "kind_of_order_is_decided_in_this_method": true, "net_moment_μB_per_formula_unit": 0.0, "dimensions_of_bonding": 3, "is_polar": false, "nearest_neighbours_Å": {"Li–O": 1.94, "Fe–O": 1.97}, "neighbours": {"Li1": "4 O (2 at 1.94 and 2 at 2.02 Å) [LiO₄ square]", "Li2": "4 O (2 at 2.01 and 2 at 2.11 Å) [LiO₄ square]", "Li3": "5 O (1 at 1.97, 2 at 2.03 and 2 at 2.05 Å) [LiO₅ square pyramid]", "Fe": "6 O (1 at 1.97, 4 at 2.02 and 1 at 2.15 Å) [FeO₆ octahedron, angles 86 to 94°]", "O1 and O2": "2 Fe at 1.97 to 2.02 Å and 4 Li at 1.94 to 2.05 Å", "O3": "3 Fe (2 at 2.02 and 1 at 2.15 Å) and 3 Li (2 at 2.03 and 1 at 2.11 Å)"}, "shortest_distances_of_other_pairs_Å": {"Li–Li": 2.56, "Li–Fe": 2.8, "Fe–Fe": 3.05}, "lowest_mixture_of_other_formulas": [{"formula": "LiFeO2", "space_group": "I4_1/amd", "share_of_atoms": 0.545, "formation_energy_eV_per_atom": -1.949, "structure_is_from": "the Materials Project"}, {"formula": "Li5FeO4", "space_group": "Pbca", "share_of_atoms": 0.455, "formation_energy_eV_per_atom": -2.015, "structure_is_from": "the Materials Project"}], "energy_above_that_mixture_meV_per_atom": 26}, "notes_on_the_results": {"notes": ["Through its 4 O, Li1 shares edges with 4 Fe, and corners with 12 Li (Li–O–Li 90 to 180°). Through its 4 O, Li2 shares edges with 4 Fe, and corners with 10 Li (Li–O–Li 90 to 180°) and 2 Fe. Through its 5 O, Li3 shares edges with 2 Li and 6 Fe, and corners with 9 Li (Li–O–Li 96 to 180°). Through its 6 O, Fe shares edges with 10 Li and 2 Fe, and corners with 1 Li and 5 Fe (Fe–O–Fe 172 to 180°).", "Learned potentials relaxed some other structures of this formula and put them higher, and DFT didn't calculate them. The nearest is in space group P2_1/c, and is estimated to lie about 120 meV per atom higher.", "The relaxed crystal is itself among the listed phases, one from OQMD.", "Occupations of the d shells' natural orbitals, out of 1 for each spin, with U = 2.5 eV on Fe: Fe, majority 1.00 × 3, 0.99 × 2 and minority 0.29, 0.27, 0.10 × 2, 0.09."]}, "run_times": {"relaxation_and_ground_state": ["The learned potential PET-OMat, first guess at the structure, which DFT may not use (11 atoms): 7 s on 4 vCPUs (Intel Xeon).", "r²SCAN+U single point, 12 runs (spin-polarised): from 6 s (11 atoms, 120 k-points) to 23 s (11 atoms, 378 k-points) on 4 vCPUs (Intel Xeon), summing to 3.1 min.", "r²SCAN+U single point, 6 runs (spin-polarised): from 4 s (11 atoms, 512 k-points) to 20 s (22 atoms, 245 k-points) on 16 vCPUs, summing to 54 s.", "r²SCAN+U relaxation, 2 runs (spin-polarised): 5 s (11 atoms, 200 k-points, 6 steps) and 8 s (22 atoms, 45 k-points, 5 steps) on 16 vCPUs.", "r²SCAN+U single point (11 atoms, 200 k-points, light settings): 13 s on 4 vCPUs (Intel Xeon).", "r²SCAN+U single point with band energies, 3 runs (22 atoms, 245 k-points, spin-polarised): from 17 s (bands at 15 k-points) to 29 s (bands at 114 k-points) on 16 vCPUs (Intel Xeon), summing to 66 s.", "Together these used 49 vCPU-minutes."]}}